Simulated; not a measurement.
{"formula": "Y3Rh7Cu2", "space_group": "R-3m", "property": "relaxed structure and formation energy", "method": {"name": "r²SCAN", "program": "dft", "known_error": "On alloys and other crystals with few anions or none in our tests, it missed measured formation enthalpies by 0.05 eV per atom and volumes by 1.5% on average. Its competing phases and elements may have used any of our builds. Put on one zero, their energies agreed within 0.13 meV per atom in nine of ten, but about one magnetic run in fifty ended in another state."}, "notes": ["A learned potential took the relaxation's first steps, and DFT finished it. No distortion of lower symmetry was looked for, except any that an order of spins or orbitals brings, so the crystal may be unstable against one.", "The hull is built from a list of measured and predicted phases of these elements, in the same method. Most of those were relaxed by a learned potential and then loosely by DFT, which in a few left the potential's cell as it was.", "In our tests the cohesive energies of 22 transition metals missed by 0.4 eV per atom on average, and a compound carries its elements' errors in proportion.", "The states at the Fermi level are averaged over about 0.1 eV.", "A label such as Y1 counts that element's sites, in the structure's order.", "The formation energy is relative to hcp Y (ferromagnetic in r²SCAN, unlike the real metal; the moments lower that metal by about 40 meV per Y atom), fcc Rh and fcc Cu.", "Our list of phases has no other structure of this formula, so none was compared."], "structure": {"cell": {"a": 5.255, "c": 25.128}, "sites": [["Y", "3a", 0, 0, 0], ["Y", "6c", 0, 0, 0.1401], ["Rh", "3b", 0, 0, 0.5], ["Rh", "18h", 0.1649, 0.8351, 0.2514], ["Cu", "6c", 0, 0, 0.3339]], "relaxed_in": "r²SCAN", "before_relaxation": {"source": "a calculated one from the Alexandria database", "space_group": "R-3m", "cell": {"a": 5.307, "c": 25.426}, "sites": [["Y", "3a", 0, 0, 0], ["Y", "6c", 0, 0, 0.1403], ["Rh", "3b", 0, 0, 0.5], ["Rh", "18h", 0.1649, 0.8351, 0.251], ["Cu", "6c", 0, 0, 0.3339]]}}, "values": {"formation_energy_eV_per_atom": -0.581, "energy_above_hull_meV_per_atom": 6, "cohesive_energy_eV_per_atom": 5.43, "band_gap_eV": 0.0, "states_at_fermi_level_per_eV_per_atom": 0.59, "unenhanced_sommerfeld_coefficient_mJ_per_K2_per_mol_of_atoms": 1.39, "density_g_per_cm3": 9.24, "volume_Å3_per_atom": 16.69, "magnetic_order": "none", "dimensions_of_bonding": 3, "is_polar": false, "nearest_neighbours_Å": {"Rh–Cu": 2.56, "Rh–Rh": 2.6, "Y–Rh": 3.01, "Y–Cu": 3.03}, "neighbours": {"Y1": "6 Cu at 3.03 Å, 12 Rh at 3.34 Å and 2 Y at 3.52 Å", "Y2": "12 Rh (6 at 3.01, 3 at 3.11 and 3 at 3.17 Å) and 4 Y (3 at 3.31 and 1 at 3.52 Å)", "Rh1": "6 Rh at 2.62 Å and 6 Y at 3.11 Å [icosahedron]", "Rh2": "2 Cu at 2.56 Å, 5 Rh (2 at 2.60, 1 at 2.62 and 2 at 2.66 Å) and 5 Y (2 at 3.01, 1 at 3.17 and 2 at 3.34 Å) [icosahedron]", "Cu": "6 Rh at 2.56 Å, 3 Y at 3.03 Å and 3 Cu at 3.03 Å"}, "lowest_mixture_of_other_formulas": [{"formula": "YRh2", "space_group": "Fd-3m", "share_of_atoms": 0.5, "formation_energy_eV_per_atom": -0.774, "structure_is_from": "the Materials Project"}, {"formula": "YRh3", "space_group": "P6_3/mmc", "share_of_atoms": 0.333, "formation_energy_eV_per_atom": -0.598, "structure_is_from": "the Materials Project"}, {"formula": "Cu", "share_of_atoms": 0.167}], "energy_above_that_mixture_meV_per_atom": 6}, "notes_on_the_results": {"notes": ["The relaxed crystal is itself among the listed phases, one from Alexandria.", "No lower state came from starting with parallel or opposed spins."]}, "run_times": {"relaxation_and_ground_state": ["The learned potential PET-MAD, first guess at the structure, which DFT may not use (12 atoms): 16 s on 4 vCPUs (AMD EPYC).", "r²SCAN single point, 8 runs (12 atoms): from 9 s (200 k-points, light settings) to 49 s (196 k-points, spin-polarised, light settings) on 4 vCPUs (Intel Xeon), summing to 3.6 min.", "r²SCAN single point, 4 runs (spin-polarised, light settings): from 15 s (12 atoms, 196 k-points) to 41 s (24 atoms, 100 k-points) on 16 vCPUs, summing to 1.8 min.", "r²SCAN relaxation, 2 runs (12 atoms): 14 s (500 k-points, 3 steps) and 17 s (196 k-points, 6 steps) on 16 vCPUs (Intel Xeon).", "r²SCAN single point with band energies (12 atoms, 256 k-points, bands at 150 k-points): 24 s on 16 vCPUs (Intel Xeon).", "Together these used 58 vCPU-minutes."]}}